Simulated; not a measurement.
{"formula": "Ca2AsP", "space_group": "P-6m2", "property": "relaxed structure and formation energy", "method": {"name": "r²SCAN+rVV10", "program": "dft"}, "notes": ["A learned potential took the relaxation's first steps, and DFT finished it. No distortion of lower symmetry was looked for, except any that an order of spins or orbitals brings, so the crystal may be unstable against one.", "The hull is built from a list of measured and predicted phases of these elements, in the same method. Most of those were relaxed by a learned potential and then loosely by DFT, which in a few left the potential's cell as it was.", "A label such as Ca1 counts that element's sites, in the structure's order.", "The formation energy is relative to fcc Ca, grey As and black P (measured enthalpies usually start from red P or else from white P, which lies higher).", "Our list of phases has no other structure of this formula, so none was compared."], "caution": "Some of these results are doubtful; see the notes after them.", "structure": {"cell": {"a": 4.532, "c": 11.193}, "sites": [["Ca", "1a", 0, 0, 0], ["Ca", "1d", "1/3", "2/3", 0.5], ["Ca", "2i", "2/3", "1/3", 0.2441], ["As", "2g", 0, 0, 0.3848], ["P", "2h", "1/3", "2/3", 0.1039]], "relaxed_in": "r²SCAN+rVV10", "before_relaxation": {"source": "a calculated one from the Alexandria database", "space_group": "P-6m2", "cell": {"a": 4.564, "c": 11.274}, "sites": [["Ca", "1a", 0, 0, 0], ["Ca", "1d", "1/3", "2/3", 0.5], ["Ca", "2i", "2/3", "1/3", 0.2435], ["As", "2g", 0, 0, 0.384], ["P", "2h", "1/3", "2/3", 0.1038]]}}, "values": {"formation_energy_eV_per_atom": -1.273, "energy_above_hull_meV_per_atom": 17, "cohesive_energy_eV_per_atom": 4.03, "band_gap_eV": 0.39, "gap_is_direct": true, "least_direct_gap_eV": 0.39, "density_g_per_cm3": 3.1, "volume_Å3_per_atom": 24.89, "magnetic_order": "none", "dimensions_of_bonding": 3, "is_polar": false, "nearest_neighbours_Å": {"P–P": 2.33, "As–As": 2.58, "Ca–P": 2.86, "Ca–As": 2.92}, "neighbours": {"Ca1": "6 P at 2.86 Å", "Ca2": "6 As at 2.92 Å", "Ca3": "3 P at 3.05 Å and 3 As at 3.05 Å [CaP₃As₃ octahedron, angles 84 to 96°]", "As": "1 As at 2.58 Å and 6 Ca (3 at 2.92 and 3 at 3.05 Å)", "P": "1 P at 2.33 Å and 6 Ca (3 at 2.86 and 3 at 3.05 Å)"}, "shortest_distances_of_other_pairs_Å": {"Ca–Ca": 3.78}, "lowest_mixture_of_other_formulas": [{"formula": "CaAs", "space_group": "P-62m", "share_of_atoms": 0.5, "formation_energy_eV_per_atom": -1.292, "structure_is_from": "the Materials Project"}, {"formula": "CaP", "space_group": "P-62m", "share_of_atoms": 0.5, "formation_energy_eV_per_atom": -1.288, "structure_is_from": "the Materials Project"}], "energy_above_that_mixture_meV_per_atom": 17}, "notes_on_the_results": {"notes": ["With a gap as narrow as this crystal's, r²SCAN+rVV10 can put the wrong valley lowest, as it does in Ge.", "Through its 6 P, Ca1 shares edges with 12 Ca, and corners with 6 Ca (Ca–P–Ca 173°). Through its 6 As, Ca2 shares edges with 12 Ca, and corners with 6 Ca (Ca–As–Ca 175°). Through its 3 As and 3 P, Ca3 shares edges with 12 Ca, and corners with 6 Ca (Ca–P/As–Ca 173 to 175°).", "The relaxed crystal is itself among the listed phases, one from Alexandria.", "No moments survive from a start with parallel spins.", "The band gap is direct, at Γ.", "In r²SCAN+rVV10, a gap as narrow as this crystal's is often half the real one, or less."], "on_the_method": {"known_error": "On compounds with a large volume per atom in our tests, it missed measured formation enthalpies by 0.06 eV per atom and volumes by 1.7% on average. Its competing phases and elements may have used any of our builds. Put on one zero, their energies agreed within 0.13 meV per atom in nine of ten, but about one magnetic run in fifty ended in another state."}}, "run_times": {"relaxation_and_ground_state": ["The learned potential PET-MAD, first guess at the structure, which DFT may not use (8 atoms): 14 s on 4 vCPUs (AMD EPYC).", "r²SCAN+rVV10 single point, 4 runs (8 atoms): from 7 s (108 k-points, light settings) to 12 s (108 k-points, spin-polarised, light settings) on 4 vCPUs (AMD EPYC), summing to 42 s.", "r²SCAN+rVV10 relaxation (8 atoms, 147 k-points, 6 steps): 18 s on 4 vCPUs (AMD EPYC).", "r²SCAN+rVV10 single point with band energies, 2 runs (8 atoms, 147 k-points): 9 s (bands at 3 k-points) and 19 s (bands at 71 k-points) on 4 vCPUs (AMD EPYC).", "Together these used 6.8 vCPU-minutes."]}}